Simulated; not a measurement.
{"material": "amorphous Zn₇₈Zr₁₃Ge₉ oxide", "family": "amorphous oxide semiconductors", "design": {"base": "Zn", "second": "Zr", "second_percent": 13, "third": "Ge", "third_percent": 9, "fourth": null, "fourth_percent": 0}, "nominal_atomic_percent": {"Ge": 4.05, "O": 54.95, "Zn": 35.14, "Zr": 5.86}, "method": "One cell of this glass, which learned potentials quenched from the melt and DFT then relaxed. One cell's values scatter about the glass's. Springs kept the hot anions from pairing. So fast a quench leaves more disorder than a real glass has, and the composition may really crystallise or unmix. VASP then calculated the cells in r²SCAN+rVV10 at one k-point, without spin. A cell counts as relaxed if no force is over 0.15 eV/Å. A learned potential proposes how the ions follow a strain or a field, and directions in which it slides are pinned. That can leave one cell's modulus a fifth too high. The moduli are Voigt's averages, an upper bound. Neighbours are counted within 1.32 times the cation's usual distance to its three nearest anions, and their means are over the cations. The mean bond length averages each kind of bond's median. The formation energy is from the elements' crystals and molecules, whose runs had their own cutoff and k-meshes, with no correction. The electrons' responses are plain r²SCAN's. The spectrum is of independent electrons on a finer mesh, with the empty bands raised by HSE06's shift. Tauc's line is fitted where α is 30,000 to 200,000 per cm, and no gap is given where it ends well below the cells' lowest transitions. The index is at 633 nm, from ε∞ in a finite field, with that spectrum's dispersion.", "check_against_measurements": {"summary": "Against measurements on dense films and bulk glasses of oxides and oxynitrides, this method's mean error, and its root-mean-square error in a change, were: density 1% low and 5% (45 cases); Young's modulus 18% low and 21% (29 cases); index 1% high and 3% (34 cases); dielectric constant κ 3% low and 37% (76 cases); Tauc gap 13% low and 23% (31 cases, and 1 with no value). Over amorphous materials of all sorts, they were 1% high and 2% for 50 bond lengths, and 1% high and 13% for 53 coordination numbers. No formation energy or thermal conductivity was compared.", "properties": {"density": {"bar": "met", "least_change_taken_as_resolved": "12%"}, "Young's modulus": {"bar": "missed, with an error in a change of 21% (23% among films), against a bar of 11% and 64% for predicting no change", "least_change_taken_as_resolved": "26%"}, "refractive index": {"bar": "missed, with an error in a change of 4.1% among films, against a bar of 3.5% and 19% for predicting no change", "least_change_taken_as_resolved": "7%"}, "dielectric constant κ": {"bar": "missed, with an error in a change of 37% (45% among films), against a bar of 15% and 90% for predicting no change", "least_change_taken_as_resolved": "57%"}, "mean bond length": {"bar": "missed, with an error in a change of 2.7% among films, against a bar of 2% and 22% for predicting no change", "least_change_taken_as_resolved": "4%"}, "mean coordination number": {"bar": "missed, with an error in a change of 13% (15% among films), against a bar of 10% and 69% for predicting no change", "least_change_taken_as_resolved": "17%"}}}, "atoms_in_the_cell": {"Ge": 4, "O": 55, "Zn": 35, "Zr": 6}, "density_g_per_cm3": 5.539, "youngs_modulus_gpa": 101.074, "mean_coordination": 4.511, "mean_bond_length_angstrom": 1.993, "formation_energy_ev_per_atom": -1.966, "bulk_modulus_gpa": 106.724, "shear_modulus_gpa": 37.654, "failures": [], "structure_from_the_learned_potential": {"cubic_cell_side_angstrom": 10.654, "positions_angstrom": {"Ge": [[8.818, 0.279, 4.627], [8.558, 6.201, 4.441], [6.054, 7.828, 8.214], [2.585, 5.99, 4.411]], "O": [[5.503, 8.75, 6.835], [2.89, 5.237, 5.944], [5.826, 8.534, 9.841], [1.525, 9.998, 0.814], [1.875, 10.189, 3.808], [0.973, 7.189, 0.252], [1.483, 4.863, 8.519], [6.831, 6.511, 4.733], [0.006, 8.359, 2.948], [0.506, 2.69, 5.239], [5.079, 1.861, 9.982], [4.009, 3.061, 1.834], [3.863, 5.643, 3.271], [4.166, 3.496, 7.863], [6.927, 0.312, 0.92], [0.259, 10.084, 8.886], [6.623, 4.057, 2.736], [7.375, 2.872, 0.542], [2.158, 9.827, 6.296], [10.355, 10.465, 5.385], [3.345, 1.885, 4.661], [10.014, 1.433, 0.061], [0.699, 7.615, 6.744], [4.036, 5.409, 10.551], [2.889, 7.646, 8.574], [9.671, 4.425, 0.006], [5.604, 6.166, 8.106], [5.604, 3.845, 5.395], [1.149, 1.845, 2.4], [8.897, 8.679, 0.262], [4.814, 9.524, 4.277], [3.146, 10.509, 9.207], [2.2, 1.747, 7.227], [8.929, 6.189, 2.688], [9.445, 6.098, 8.629], [2.637, 7.748, 4.594], [7.082, 6.109, 0.378], [6.869, 8.42, 2.532], [1.849, 2.587, 9.986], [6.148, 1.352, 3.37], [7.676, 0.464, 8.642], [9.171, 0.102, 2.897], [8.984, 4.631, 5.072], [3.915, 8.141, 1.299], [9.549, 3.358, 2.4], [1.389, 4.785, 1.367], [9.776, 2.696, 8.013], [4.257, 0.305, 1.784], [8.318, 1.85, 5.217], [7.814, 8.162, 8.126], [6.982, 3.926, 8.665], [7.544, 9.918, 5.267], [5.229, 0.886, 6.813], [0.943, 5.706, 3.878], [9.313, 7.581, 5.205]], "Zn": [[2.08, 6.344, 7.414], [5.007, 0.795, 4.864], [3.293, 4.79, 1.605], [0.361, 5.734, 9.834], [10.654, 3.952, 3.883], [3.673, 3.427, 5.89], [5.879, 4.459, 7.158], [9.439, 7.379, 7.181], [0.535, 10.522, 2.385], [3.01, 1.604, 2.653], [8.809, 8.438, 2.24], [3.558, 9.863, 0.315], [2.974, 7.182, 10.429], [0.518, 6.568, 2.087], [6.831, 10.38, 7.034], [6.017, 10.155, 2.498], [9.591, 0.844, 8.827], [3.333, 9.086, 2.972], [9.478, 3.057, 6.166], [3.815, 8.96, 5.932], [8.368, 7.129, 9.865], [5.84, 5.176, 9.812], [1.833, 9.194, 8.12], [5.827, 7.616, 1.034], [6.465, 8.41, 4.578], [0.157, 8.923, 10.524], [6.972, 2.885, 4.318], [1.039, 3.02, 8.109], [3.111, 4.178, 9.388], [5.6, 5.206, 3.959], [8.872, 4.243, 8.843], [7.394, 9.781, 10.117], [6.926, 2.115, 9.341], [8.598, 1.219, 1.327], [1.412, 0.671, 10.044]], "Zr": [[0.458, 3.043, 0.934], [4.015, 1.443, 8.294], [0.665, 8.599, 4.947], [1.616, 1.018, 5.381], [8.16, 4.56, 1.485], [5.63, 2.068, 1.403]]}}, "structure_relaxed_by_dft": {"cubic_cell_side_angstrom": 10.629, "positions_angstrom": {"Ge": [[8.789, 0.274, 4.616], [8.534, 6.175, 4.43], [6.003, 7.817, 8.201], [2.559, 5.971, 4.403]], "O": [[5.476, 8.717, 6.795], [2.898, 5.228, 5.936], [5.783, 8.544, 9.824], [1.533, 9.997, 0.821], [1.875, 10.177, 3.797], [0.982, 7.187, 0.249], [1.486, 4.854, 8.511], [6.806, 6.482, 4.724], [0.011, 8.346, 2.946], [0.515, 2.703, 5.262], [5.067, 1.866, 9.96], [3.986, 3.047, 1.825], [3.837, 5.639, 3.257], [4.157, 3.481, 7.846], [6.926, 0.333, 0.932], [0.26, 10.058, 8.861], [6.592, 4.049, 2.71], [7.348, 2.889, 0.512], [2.146, 9.803, 6.28], [10.333, 10.444, 5.384], [3.339, 1.876, 4.646], [9.994, 1.432, 0.06], [0.702, 7.602, 6.749], [4.039, 5.388, 10.527], [2.932, 7.633, 8.55], [9.652, 4.43, 0.015], [5.592, 6.144, 8.091], [5.59, 3.824, 5.372], [1.132, 1.874, 2.432], [8.875, 8.662, 0.267], [4.798, 9.5, 4.253], [3.145, 10.474, 9.183], [2.207, 1.731, 7.22], [8.917, 6.161, 2.676], [9.422, 6.09, 8.605], [2.612, 7.734, 4.575], [7.057, 6.099, 0.369], [6.856, 8.393, 2.531], [1.848, 2.586, 9.973], [6.16, 1.35, 3.361], [7.66, 0.456, 8.619], [9.148, 0.096, 2.887], [8.928, 4.584, 5.034], [3.906, 8.107, 1.3], [9.482, 3.288, 2.382], [1.365, 4.786, 1.362], [9.763, 2.69, 8.007], [4.261, 0.298, 1.774], [8.294, 1.835, 5.232], [7.773, 8.159, 8.108], [6.974, 3.911, 8.619], [7.531, 9.868, 5.252], [5.239, 0.878, 6.792], [0.915, 5.669, 3.881], [9.3, 7.551, 5.194]], "Zn": [[2.093, 6.328, 7.407], [5.006, 0.801, 4.847], [3.275, 4.776, 1.598], [0.362, 5.734, 9.814], [10.626, 3.888, 3.844], [3.661, 3.412, 5.874], [5.866, 4.459, 7.123], [9.405, 7.384, 7.175], [0.531, 10.511, 2.383], [2.998, 1.583, 2.638], [8.788, 8.455, 2.244], [3.583, 9.832, 0.303], [2.978, 7.154, 10.406], [0.513, 6.561, 2.085], [6.834, 10.344, 7.014], [6.019, 10.132, 2.504], [9.568, 0.839, 8.803], [3.317, 9.073, 2.947], [9.451, 3.06, 6.169], [3.797, 8.93, 5.901], [8.345, 7.123, 9.837], [5.833, 5.128, 9.78], [1.832, 9.159, 8.102], [5.813, 7.584, 1.041], [6.428, 8.374, 4.58], [0.16, 8.92, 10.514], [6.985, 2.898, 4.309], [1.051, 3.025, 8.062], [3.112, 4.149, 9.377], [5.565, 5.187, 3.94], [8.856, 4.237, 8.828], [7.375, 9.771, 10.109], [6.917, 2.109, 9.308], [8.586, 1.277, 1.364], [1.423, 0.671, 10.003]], "Zr": [[0.454, 3.031, 0.921], [4.027, 1.427, 8.271], [0.656, 8.58, 4.945], [1.614, 1.013, 5.371], [8.127, 4.569, 1.47], [5.625, 2.078, 1.403]]}}, "run_times": ["melt and quench on the learned potential PET-MAD-S 1.6 (with VASP's single points, to correct its pressure), 6 runs (100 to 102 atoms): 2,508 to 4,656 s each on 16 vCPUs (AMD EPYC, Intel Xeon).", "r²SCAN+rVV10 relaxation in VASP, 6 runs (100 to 102 atoms): 581 to 3,474 s each on 16 vCPUs (AMD EPYC).", "r²SCAN response to a field in VASP, 4 runs (100 to 102 atoms): 2,158 to 4,740 s each on 16 vCPUs (AMD EPYC, Intel Xeon).", "r²SCAN+rVV10 force constants in VASP, 4 runs (100 to 102 atoms): 1,305 to 2,957 s each on 16 vCPUs (AMD EPYC).", "r²SCAN+rVV10 elastic constants in VASP, 6 runs (100 to 102 atoms): 1,635 to 2,726 s each on 16 vCPUs (AMD EPYC, Intel Xeon).", "HSE06 levels in VASP, 4 runs (100 to 102 atoms): 321 to 387 s each on 16 vCPUs (AMD EPYC).", "r²SCAN optical spectrum in VASP, 4 runs (100 to 102 atoms): 1,657 to 3,700 s each on 16 vCPUs (AMD EPYC, Intel Xeon)."]}